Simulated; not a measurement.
{"formula": "NaCa2IO6", "space_group": "P2_1/c", "property": "point defect", "of": {"defect": "N on O's site", "site": ["O", "4e", 0.1769, 0.1749, 0.4543]}, "method": {"name": "r²SCAN supercell at one k-point, searched from several starting structures in PBEsol, corrected for its size, and set against HSE06's band edges", "program": "VASP 6.6.1, with our DFT code for the band edges and the permittivity, and pydefect 0.10.1 for the correction", "known_error": "Twenty-four acceptors' levels were 0.26 eV from measured ones on average, and mostly too deep; formation energies were 0.5 eV off for Schottky and Frenkel pairs, nearly all in halides, and a like calculation of neutral oxygen vacancies was 0.8 eV off."}, "notes": ["Each charge's spin was chosen at a k-point that splits degenerate levels, and in PBEsol unless another came close there, so a higher one may be the true one. Only the nearest neighbours are listed, so longer bonds may be left out. HSE06 often makes so wide a gap too narrow, by a few tenths of an eV or, in the widest, by over 2 eV, so levels may lie further from one edge or both than is given, and one just inside the true gap may be missed. The edges' error also passes into the formation energies of charged states, and of those with a shallow or localised carrier.", "The remaining notes are on the crystal's structure and ground state.", "The gap in r²SCAN is typically 20 to 30% too narrow, by our tests."], "caution": "Some of these results are doubtful; see the notes after them.", "values": {"host_band_gap_eV": 4.89, "stable_charges": [1, 0, -1], "transition_levels": [{"charges": "+1/0", "above_valence_band_eV": 1.43, "below_conduction_band_eV": 3.46}, {"charges": "0/-1", "above_valence_band_eV": 2.65, "below_conduction_band_eV": 2.24}], "formation_energy_with_fermi_level_at_valence_band_top_eV": {"+1": 3.63, "0": 5.06, "-1": 7.7}, "formation_energy_with_fermi_level_in_mid_gap_eV": 5.06, "growth_for_these_energies": {"chemical_potentials_from_elements_at_0_K_eV": {"N": -1.03, "O": -0.93}, "in_equilibrium_with": ["I₂ gas at 1000 K and 1 bar", "N₂ gas at 1000 K and 1 bar", "solid Na₅IO₆ from the Materials Project", "solid CaO from the Materials Project"]}, "unpaired_electrons": {"+1": 2, "0": 1, "-1": 0}, "capture_of_a_carrier": {"charge_before": -1, "captures": "hole", "zero_phonon_line_eV": 2.65, "relaxation_energy_eV": 1.17, "mean_phonon_energy_meV": 59, "huang_rhys_factor": 19.9, "classical_barrier_to_nonradiative_capture_eV": 0.46, "emission_peak_if_radiative_eV": 1.47, "emission_width_at_300_K_eV": 0.69}}, "structure": {"cell": {"a": 5.517, "b": 5.797, "c": 9.566, "beta": 124.07}, "sites": [["Na", "2a", 0, 0, 0], ["Ca", "4e", 0.2246, 0.0593, 0.7436], ["I", "2d", 0.5, 0, 0.5], ["O", "4e", 0.1769, 0.1749, 0.4543], ["O", "4e", 0.2636, 0.7333, 0.4276], ["O", "4e", 0.3933, 0.0565, 0.2789]], "relaxed_in": "r²SCAN", "starting_structure": "a calculated one from the Materials Project"}, "ground_state": {"method": "r²SCAN", "program": "our DFT code", "energy_above_hull_meV_per_atom": 0, "magnetic_order": "none"}, "notes_on_the_results": {"notes": ["Charges from +1 to −1 were calculated, in a supercell of 80 atoms whose images lie 11.0 Å apart. There, at one mean-value k-point, away from Γ, VASP relaxed 13 defect structures with PBEsol, and then, with r²SCAN, the best at each charge that the defect held. A relaxation stops, often at its first step in the second functional, once it is predicted to gain under 4 meV more in the first or 8 meV in the second, and that gain is counted. One that runs out of steps may have up to 50 meV left. The size correction (after Kumagai and Oba) uses a static permittivity of 8.8 to 12.4 by axis. Of three sites it is on the one that is lowest at a charge of −1, by 0.04 and 0.10 eV in PBEsol. Its other charges were started only there, and on another site its levels may differ.", "Aligned by the mean electrostatic potential, HSE06's valence-band top lies 0.84 eV below r²SCAN's, and its conduction-band bottom 0.38 eV above r²SCAN's, whose gap is 3.66 eV with the supercell's settings. These values leave out spin–orbit coupling, which hardly changes the ground state's gap. Unless it is said below, a deep level stays put while those edges move, so its depth changes by that edge's shift.", "At a charge of −1, it has 1 I at 1.86 Å, 1 Na at 2.26 Å and 3 Ca at 2.36 to 2.57 Å, where O had 1 I at 1.88 Å, 1 Na at 2.27 Å and 3 Ca at 2.37 to 2.71 Å. At a charge of 0, with one unpaired electron and 77% of the atoms' spin on one N, it has 1 I at 1.95 Å, 1 Na at 2.29 Å and 3 Ca at 2.51 to 2.73 Å, where O had 1 I at 1.88 Å, 1 Na at 2.27 Å and 3 Ca at 2.37 to 2.71 Å. At a charge of +1, with two unpaired electrons and 75% of the atoms' spin on one N, it has 1 I at 2.02 Å, 1 Na at 2.34 Å and 2 Ca at 2.62 to 2.79 Å, where O had 1 I at 1.88 Å, 1 Na at 2.27 Å and 2 Ca at 2.37 to 2.66 Å.", "By these energies the crystal can't form from I₂ and O₂ at 1000 K and 1 bar (−1.06 eV for I and −1.10 eV for O), so the growth that needs the least of those gases is taken, whether or not it is the best.", "At a charge of −1 the defect can capture a hole from the valence-band top, which frees 2.65 eV. The atoms then move, by 2.3 amu^½ Å in mass-weighted distance, and give 1.17 eV to phonons, so the emission peaks at 1.47 eV. Of that relaxation, 0.43 eV is the correction for the cell's size, mostly for the ions' polarisation beyond it. The motion and its forces are only those within the cell. By the forces that set off that motion, the phonons' mean energy is 59 meV, and so the Huang–Rhys factor is 20. That makes the band 0.62 eV wide at half its height in the cold, and 0.69 eV at 300 K. The two states' parabolas cross 0.46 eV up, which is the classical barrier to capture without light. Any error in HSE06's gap passes into these energies. Stiff modes rule the phonons' mean energy, so the Huang–Rhys factor is a lower bound. The hole is taken from its band's edge, though by this method it first traps itself in this crystal, by 0.91 eV, which would lower the zero-phonon line by as much. In our tests in GaN, this method's emission peaks were 0.15 to 0.9 eV too low.", "At a charge of +1 at least one starting structure didn't settle, or rearranged the whole cell, and is left out."]}, "run_times": {"this_property": ["Our DFT code, r²SCAN single point (20 atoms, 36 k-points): 14 s on 4 vCPUs (Intel Xeon).", "Our DFT code, HSE06 single point with band energies (20 atoms, 24 k-points, bands at 3 k-points): 67 s on 16 vCPUs (Intel Xeon).", "Our DFT code, r²SCAN single point with band energies (20 atoms, 72 k-points, bands at 4 k-points): 19 s on 4 vCPUs (Intel Xeon).", "Our DFT code, r²SCAN DFPT Γ-point phonons, permittivity and Born charges with their ground state (20 atoms, 36 k-points, further k-points of its own for the field's response): 41 s on 16 vCPUs (AMD EPYC).", "pydefect, finite-size charge corrections, 12 runs: 2 to 4 s each on 4 vCPUs (AMD EPYC), summing to 28 s.", "Its runs, timed or not, include those on the perfect crystal, and any on an element, but not those behind its hull of competing phases."]}}